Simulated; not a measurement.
{"formula": "BiI3", "space_group": "R-3", "property": "refractive index and optical absorption", "method": {"name": "r²SCAN with spin–orbit coupling, by independent particles, with the shift that would give HSE06's gap without the coupling, and without excitons, local fields or phonons", "program": "dft", "known_error": "In our tests it missed 15 measured gaps of compounds of Tl, Pb or Bi by 0.4 eV on average, mostly too low, and eight refractive indices were 4% too high."}, "notes": ["Each transition is smeared by 0.1 eV, which limits how well an onset is placed.", "Local fields would lower the index and the absorption most for light polarised perpendicular to its layers. In our tests on four layered semiconductors, that index less the one within the layers was 0.2 to 0.6 too high, so a large birefringence may be half the real one, and a small one many times too small or of the wrong sign.", "The remaining notes are on the crystal's structure and ground state.", "Without spin–orbit coupling, the gap in r²SCAN+rVV10 of a compound of Pb, Bi or Po can be far wider than the real one, as it is in PbTe and Bi₂Te₃.", "With spin–orbit coupling a gap in r²SCAN+rVV10 is usually too narrow, so it needn't be nearer the real one than the gap without."], "caution": "Some of these results are doubtful; see the notes after them.", "values": {"refractive_index_at_long_wavelengths": 2.8, "electronic_permittivity": 7.82, "refractive_index_at_589_nm": 3.68, "refractive_index_at_589_nm_by_polarisation": {"across c": 3.8, "along c": 3.41}, "birefringence_at_long_wavelengths": 0.099, "birefringence_at_589_nm": 0.39, "abbe_number": null, "onset_of_direct_absorption_at_1_per_μm_eV": 1.89, "onset_above_band_gap_eV": 0.04, "onset_of_direct_absorption_at_10_per_μm_eV": 2.04, "direct_absorption_at_589_nm_per_μm": 12, "efficiency_of_an_ideal_solar_cell_0.5_μm_thick_by_direct_absorption_percent": 24.4}, "measured": ["The measured optical gap is 2.06 eV, the lowest bright exciton, at 50 K, by optical reflectance, on a single crystal, taken here to be of the form with space group R-3 (Gosetti et al., arXiv:2311.11964, 2023).", "Another published value of the optical gap is 1.71 eV, an indirect absorption edge, at an unstated temperature, from a Tauc plot, on a film, taken here to be of the form with space group R-3 (Coutinho et al., Scientific Reports, 2019).", "A measured optical gap includes the effect of vibrations, which usually narrow it, by as much as 1 eV in the widest gaps. The exciton's binding lowers it too, and only some calculations include that. It can lie above a calculated one where the gap is indirect or forbidden, or where it is read from a Tauc plot, which depends on the kind of transition that is assumed.", "Measured: electronic permittivity 7.1 (in the basal plane).", "Measured: electronic permittivity 6.4 (along c).", "Measured: refractive index 3.13 (single crystal, at 1000 nm).", "Measured: refractive index 2.48 (single crystal, in the basal plane).", "Measured: refractive index 2.26 (single crystal, along c).", "Measured: size of the birefringence 0.22 (single crystal, at 1200 nm, 295 K, uniaxial negative)."], "structure": {"cell": {"a": 7.55, "c": 20.871}, "sites": [["Bi", "6c", 0, 0, 0.1666], ["I", "18f", 0.0033, 0.3353, 0.9198]], "relaxed_in": "r²SCAN+rVV10", "starting_structure": "a measured one from the Crystallography Open Database"}, "ground_state": {"method": "r²SCAN+rVV10", "program": "dft", "energy_above_hull_meV_per_atom": 0, "magnetic_order": "none"}, "notes_on_the_results": {"notes": ["Every transition is moved up by 0.33 eV, which without the coupling would make the least direct gap 3.09 eV, as in HSE06. The coupling narrows r²SCAN's least direct gap by 1.20 eV, to 1.56 eV, which the shift makes 1.89 eV. It narrows r²SCAN's band gap by 1.23 eV, and the same change turns the 3.08 eV in HSE06 into 1.85 eV.", "The absorption at 589 nm is rough: near that height above the edge, a sum on this k-mesh without the coupling is up to 30% off the converged absorption. The absorption that is given below without the coupling is the converged one.", "Up to 9 eV, the mean ε₂, smoothed, has peaks of 9.3 at 2.6 eV and 9.3 at 4.7 eV.", "Light of 589 nm lies above the direct gap, so the index there is the real part of a complex one, which we haven't tested and which can change fast with the wavelength. The mean index doesn't rise from 656 nm to 486, where it is 3.62 and 3.38, so it has no Abbe number.", "Sunlight (AM1.5G) offers 18.3 mA/cm² above the band gap of 1.85 eV, of which a film 500 nm thick on a mirror, with no reflection at its front, absorbs 17.1. With only the radiative loss of a perfect absorber with that gap, a film's efficiency would be 24.4%.", "Without the coupling, by the same functional and shift, absorption would reach 1 per μm at 3.09 eV, which is 0.01 eV above its band gap of 3.08 eV; the index at 589 nm would be 2.93; the Abbe number would be 6.0; a film's efficiency would be 3.5%."]}, "run_times": {"this_property": ["r²SCAN single point, 2 runs (8 atoms): 5 s (3×3×3 k-mesh) and 10 s (5×5×5 k-mesh) on 4 vCPUs (AMD EPYC).", "r²SCAN single point with band energies, 3 runs (8 atoms, 3×3×3 k-mesh): from 9 s (bands at 25 k-points) to 12 s (bands at 52 k-points) on 4 vCPUs (AMD EPYC), summing to 32 s.", "HSE06 single point with band energies (8 atoms, 3×3×3 k-mesh, bands at 6 k-points): 26 s on 16 vCPUs (AMD EPYC).", "r²SCAN+SOC single point with band energies (8 atoms, 3×3×3 k-mesh, with a search for the band edges over many further k-points): 14 s on 16 vCPUs (AMD EPYC).", "r²SCAN+SOC single point with independent-particle optics (8 atoms, 4×4×4 k-mesh, 12×12×12 k-mesh for the optics, 114 empty bands): 20 min on 32 vCPUs (AMD EPYC).", "r²SCAN single point with independent-particle optics (8 atoms, 4×4×4 k-mesh, 12×12×12 k-mesh for the optics, 57 empty bands): 2.1 min on 16 vCPUs (AMD EPYC).", "r²SCAN single point with independent-particle optics (8 atoms, 4×4×4 k-mesh, 57 empty bands): 10 min on 4 vCPUs (AMD EPYC).", "Together these used 12 vCPU-hours."]}}